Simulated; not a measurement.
{"formula": "FrRbTeF6", "space_group": "P3", "property": "band gap", "method": {"name": "HSE06, without phonons or spin–orbit coupling, but for the values that name the coupling", "program": "dft"}, "notes": ["HSE06's band edges were sought on its k-mesh, at points where the ground state's bands lie at or near their edges, and where its own levels pointed to a narrower gap. So a place that symmetry doesn't fix is usually taken from those bands, and is only rough.", "The change that spin–orbit coupling makes to the gap is from HSE06 made self-consistent with it.", "Coordinates of k are in the reciprocal axes of the conventional cell.", "The remaining notes are on the crystal's structure and ground state.", "Nearly all the compounds of Fr from which the hull is built are copies of like elements' compounds, so a missing competing phase is likelier than usual."], "structure": {"cell": {"a": 6.701, "c": 4.442}, "sites": [["Fr", "1a", 0, 0, 0], ["Rb", "1b", "1/3", "2/3", 0.3968], ["Te", "1c", "2/3", "1/3", 0.7672], ["F", "3d", 0.0223, 0.4686, 0.8937], ["F", "3d", 0.4113, 0.2364, 0.4774]], "relaxed_in": "r²SCAN", "starting_structure": "a guess, made by putting other elements into another crystal's structure, with its cell estimated from like compounds, by learned potentials and a fit to DFT's volumes"}, "values": {"band_gap_eV": 6.17, "gap_type": "indirect", "valence_top_at": "near k = (0.67, −0.33, 0.45)", "conduction_bottom_at": "M", "least_direct_gap_eV": 6.22, "least_direct_gap_at": "H", "band_gap_with_spin_orbit_eV": 5.9, "least_direct_gap_with_spin_orbit_eV": 6.07}, "ground_state": {"method": "r²SCAN", "program": "dft", "energy_above_hull_meV_per_atom": 3, "band_gap_eV": 5.25, "band_gap_with_spin_orbit_eV": 4.99, "magnetic_order": "none"}, "notes_on_the_results": {"on_the_method": {"known_error": "In our tests on 19 halides to which it gave over 6 eV, HSE06 was 2 eV narrower than the measured gap on average."}}, "run_times": {"this_property": ["HSE06 single point with band energies, 2 runs (9 atoms, bands at 4 k-points): 15 s (24 k-points) and 22 s (36 k-points) on 16 vCPUs (Intel Xeon).", "HSE06+SOC single point with band energies (9 atoms, 24 k-points, bands at 4 k-points): 3.4 min on 32 vCPUs (Intel Xeon).", "Together these used 2.0 vCPU-hours."]}}